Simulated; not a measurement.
{"formula": "LaGa3(BO3)4", "space_group": "R32", "property": "Seebeck coefficient against doping and temperature", "of": {"carriers": "electrons"}, "method": {"name": "Boltzmann equation at a constant relaxation time, on r²SCAN's bands with spin–orbit coupling", "program": "The DFT code and BoltzTraP2 26.3.1", "known_error": "In our only tests with gaps over 1 eV in r²SCAN, on three oxides and TiCoSb, whose gaps reach 2.2 eV, it fell short of all 14 measured coefficients, typically by a third."}, "notes": ["BoltzTraP2 interpolated the bands from 86 k-points that symmetry leaves distinct, and misses further points near the edges by about 1 meV.", "Each mass is that of one parabolic band with as many electrons and the same conductivity or Seebeck coefficient.", "The values without an axis are for grains of all orientations side by side.", "While one sign of carrier conducts, the coefficient depends on how the relaxation time changes with energy, and not on its length. The second set of values has scattering in proportion to the density of states, which in doped crystals missed measurements by more, nearly always falling short, and sometimes had the wrong sign.", "The highest power factor is sought among the dopings of 10¹⁷ to 10²¹ per cm³ that give the coefficient the carriers' own sign, and leave the Fermi level within 0.5 eV of the gap.", "Doping only moves the Fermi level in the static crystal's bands, which is crude at 10²¹ per cm³. Phonon drag and polarons are left out, and whether the crystal can be so doped or so heated isn't calculated.", "The remaining notes are on the crystal's structure and ground state.", "The gap in r²SCAN is typically 20 to 30% too narrow, by our tests."], "values": {"net_doping_per_cm3": [1e+18, 1e+19, 1e+20, 1e+21], "seebeck_coefficient_microvolt_per_K": {"300 K": [-615, -418, -228, -72], "600 K": [-709, -511, -314, -125], "900 K": [-762, -564, -366, -170]}, "seebeck_coefficient_with_scattering_by_density_of_states_microvolt_per_K": {"300 K": [-530, -333, -151, -6], "600 K": [-646, -448, -252, -70], "900 K": [-716, -518, -320, -128]}, "seebeck_coefficient_by_axis_microvolt_per_K": {"a": {"300 K": [-615, -418, -228, -70], "600 K": [-708, -509, -312, -122], "900 K": [-760, -562, -364, -168]}, "c": {"300 K": [-615, -418, -229, -79], "600 K": [-716, -518, -321, -136], "900 K": [-771, -573, -375, -180]}}, "conductivity_over_relaxation_time_1e18_per_ohm_m_s": {"300 K": [0.013, 0.13, 1.2, 7.9], "600 K": [0.0063, 0.063, 0.61, 4.4], "900 K": [0.0032, 0.032, 0.31, 2.6]}, "conductivity_over_relaxation_time_by_axis_1e18_per_ohm_m_s": {"a": {"300 K": [0.015, 0.15, 1.4, 9.3], "600 K": [0.0074, 0.074, 0.71, 5.2], "900 K": [0.0037, 0.037, 0.37, 3.0]}, "c": {"300 K": [0.0082, 0.081, 0.77, 5.0], "600 K": [0.0041, 0.041, 0.4, 3.0], "900 K": [0.0022, 0.022, 0.21, 1.8]}}, "fermi_level_above_the_conduction_band_bottom_eV": {"300 K": [-0.12, -0.06, 0.01, 0.1], "600 K": [-0.32, -0.2, -0.08, 0.05], "900 K": [-0.56, -0.38, -0.2, -0.01]}, "conductivity_mass_in_electron_masses": {"300 K": [2.2, 2.2, 2.3, 3.6], "600 K": [4.5, 4.5, 4.6, 6.3], "900 K": [8.8, 8.8, 9.0, 11]}, "seebeck_mass_in_electron_masses": {"300 K": [2.6, 2.6, 2.6, 2.5], "600 K": [2.7, 2.7, 2.6, 2.4], "900 K": [2.7, 2.7, 2.7, 2.5]}, "highest_power_factor_over_relaxation_time_1e10_W_per_m_K2_s": {"300 K": 7.2, "600 K": 8.6, "900 K": 7.7}, "doping_at_that_power_factor_per_cm3": {"300 K": 2e+20, "600 K": 4e+20, "900 K": 7e+20}, "seebeck_coefficient_at_that_power_factor_microvolt_per_K": {"300 K": -163, "600 K": -193, "900 K": -200}, "gap_of_these_bands_eV": 5.19}, "structure": {"cell": {"a": 9.532, "c": 7.557}, "sites": [["La", "3a", 0, 0, 0], ["Ga", "9d", 0.553, 0, 0], ["B", "3b", 0, 0, 0.5], ["B", "9e", 0.4433, 0, 0.5], ["O", "9e", 0.5891, 0, 0.5], ["O", "9e", 0.8544, 0, 0.5], ["O", "18f", 0.0289, 0.2179, 0.1903]], "relaxed_in": "r²SCAN", "starting_structure": "a calculated one from the Alexandria database"}, "ground_state": {"method": "r²SCAN", "program": "dft", "energy_above_hull_meV_per_atom": 12, "magnetic_order": "none"}, "notes_on_the_results": {"notes": ["The bands have a gap of 5.19 eV, against a gap of 5.20 eV without spin–orbit coupling. r²SCAN puts empty f bands too low and filled ones too high, so these results would be unreliable if the narrow f bands of La lay near a band edge, which this calculation doesn't tell.", "Within 0.3 eV of their bottom, the conduction bands have minima at a point near k = (0, 0, 0.62) (2 valleys, in one spin–orbit branch), at a point near k = (0, 0, 0.63) (2 valleys, in one spin–orbit branch, 0.02 eV higher) and at Γ (one valley, in one spin–orbit branch, 0.23 eV higher). Here k is in the reciprocal axes of the conventional cell. Valleys with a barrier of under 15 meV between them count as one. Where the coupling parts the spins, a valley that is named for a point may lie beside it."]}, "run_times": {"this_property": ["r²SCAN+SOC single point with band energies, 2 runs (20 atoms, 54 k-points): 13 s (bands at 32 k-points) and 33 s (bands at 90 k-points) on 16 vCPUs (AMD EPYC).", "BoltzTraP2, band interpolation and Boltzmann transport (20 atoms, 36 bands, 86 irreducible k-points): 12 s on 4 vCPUs (Intel Xeon).", "BoltzTraP2, band interpolation and search for valleys (20 atoms, 36 bands, 86 irreducible k-points): 2 s on 4 vCPUs (Intel Xeon).", "Together these used 13 vCPU-minutes."]}}